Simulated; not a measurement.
{"formula": "Mn3Fe2Sn(PO4)6", "space_group": "P1", "property": "Mössbauer parameters", "of": {"nucleus": "119Sn"}, "method": {"name": "r²SCAN", "program": "dft", "known_error": "In our tests its isomer shifts missed 27 measured ones by 0.12 mm/s on average, and its splittings were typically a quarter off, and too large for tin(II)."}, "notes": ["The parameters are for atoms at rest. Velocities are for the γ ray of 23.87 keV. They are calculated without the U, on the structure and in the magnetic order that r²SCAN+U gave. The splitting has the sign of eQVzz, for the excited level's tabulated quadrupole moment Q of −132 mb (Stone, IAEA, INDC(NDS)-0833, 2021).", "The hyperfine field rests on the calculated magnetic order, leaves out its orbital and dipolar parts, and isn't given as a value. At Sb in Pd₂MnSb it was 15% too large (Phys. Rev. C 13, OSTI 7362589).", "The isomer shift is against CaSnO₃ or SnO₂, from the density at the nucleus by a straight line that is fitted to the measured shifts of 27 sites. How well it ranks similar crystals hasn't been tested.", "Spin–orbit coupling is left out, which can move the gradients at and beside Sn. In our tests it moved some heavy elements' by next to nothing, and Bi's in Bi₂Se₃ by over half.", "The gradients are those of the magnetic state, whose order, uneven filling of the orbitals or slight distortion can give a site a gradient or an asymmetry that the structure's symmetry forbids.", "The remaining notes are on the crystal's structure and ground state.", "In our tests on oxides, the gap in r²SCAN with a U missed measured ones by 0.5 eV on average, and was about as often too wide as too narrow.", "r²SCAN+U can choose the wrong magnetic order, or give one to a crystal that really has none.", "With a U, an order of the d orbitals can distort a crystal far more than it really does."], "caution": "Some of these results are doubtful; see the notes after them.", "values": {"sites": {"Sn": {"isomer_shift_mm_per_s": -0.2, "quadrupole_splitting_mm_per_s": 0.38, "Vzz_1e21_V_per_m2": -4.18, "asymmetry": 0.74, "Vzz_axis": "towards a neighbouring O", "contact_hyperfine_field_T": null}}}, "structure": {"cell": {"a": 8.415, "b": 8.421, "c": 8.567, "alpha": 118.83, "beta": 91.11, "gamma": 119.28}, "sites": [["Mn", "1a", 0, 0, 0], ["Mn", "1a", 0.2066, 0.5685, 0.7865], ["Mn", "1a", 0.4878, 0.9919, 0.5016], ["Fe", "1a", 0.3553, 0.2852, 0.6463], ["Fe", "1a", 0.8517, 0.2703, 0.1368], ["Sn", "1a", 0.708, 0.5683, 0.2863], ["P", "1a", 0.1024, 0.779, 0.5989], ["P", "1a", 0.3007, 0.4837, 0.0912], ["P", "1a", 0.3891, 0.065, 0.1806], ["P", "1a", 0.5964, 0.7832, 0.6908], ["P", "1a", 0.8154, 0.5042, 0.8973], ["P", "1a", 0.8917, 0.0899, 0.4058], ["O", "1a", 0.0303, 0.8888, 0.742], ["O", "1a", 0.0938, 0.2675, 0.5678], ["O", "1a", 0.1045, 0.2952, 0.0673], ["O", "1a", 0.1674, 0.6575, 0.639], ["O", "1a", 0.2423, 0.1096, 0.1489], ["O", "1a", 0.2662, 0.959, 0.5805], ["O", "1a", 0.2836, 0.4568, 0.897], ["O", "1a", 0.3394, 0.6947, 0.2505], ["O", "1a", 0.346, 0.845, 0.0178], ["O", "1a", 0.4041, 0.0932, 0.3733], ["O", "1a", 0.4316, 0.6047, 0.7117], ["O", "1a", 0.4618, 0.451, 0.1122], ["O", "1a", 0.54, 0.9124, 0.6589], ["O", "1a", 0.5915, 0.2435, 0.1983], ["O", "1a", 0.6173, 0.3444, 0.743], ["O", "1a", 0.6423, 0.6481, 0.526], ["O", "1a", 0.7324, 0.1038, 0.474], ["O", "1a", 0.7629, 0.9519, 0.8809], ["O", "1a", 0.8007, 0.4548, 0.0533], ["O", "1a", 0.8674, 0.8738, 0.3465], ["O", "1a", 0.8712, 0.7364, 0.9847], ["O", "1a", 0.9038, 0.1278, 0.2485], ["O", "1a", 0.9424, 0.5938, 0.3997], ["O", "1a", 0.9697, 0.4713, 0.8256]], "relaxed_in": "r²SCAN+U (U = 1.7 eV on Mn and 2.5 eV on Fe)", "starting_structure": "a calculated one from the Alexandria database"}, "ground_state": {"method": "r²SCAN+U", "program": "dft", "energy_above_hull_meV_per_atom": 70, "magnetic_order": "ferrimagnetic", "kind_of_order_is_decided_in_this_method": false}, "notes_on_the_results": {"notes": ["At Sn the calculation gives a contact hyperfine field of −7.2 T, counted as positive along the crystal's net spin moment.", "By Löwdin's projections, Sn's valence shell holds 0.76 s and 1.38 p electrons, of which the p orbital along the axis of Vzz holds 0.46 electrons, and the two across it 0.46 each on average. These counts move charge from anions to cations, so they compare only between sites with like neighbours, and to about 0.03 electron. In our tests an imbalance of under 0.2 electron followed the gradient poorly. In a few test crystals an s electron was worth about +3.6 mm/s of shift, and a p electron −0.4.", "By the DFT code in r²SCAN the crystal is a metal, with moments of up to 3.52 μB, so these values are of another state than the DFT code's in r²SCAN+U.", "The remaining notes are on the crystal's structure and ground state.", "The crystal's relaxation began in space group R3 with 36 atoms in the primitive cell, and didn't keep that symmetry.", "The magnetic order is undecided, since the lowest states are too close to rank with confidence.", "The electrons with a U may settle in several states, and this is the lowest that a search found in this cell."]}, "run_times": {"this_property": ["r²SCAN single point, 3 runs (36 atoms, spin-polarised): from 82 s (3×3×3 k-mesh) to 11 min (6×6×6 k-mesh) on 16 vCPUs (AMD EPYC), summing to 21 min.", "r²SCAN single point with electric field gradients, 2 runs (36 atoms, spin-polarised): 4.8 min (5×5×5 k-mesh) and 10 min (6×6×6 k-mesh) on 16 vCPUs (AMD EPYC).", "Together these used 9.4 vCPU-hours."]}}